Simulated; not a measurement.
{"formula": "Mg(NH3)2Br2", "space_group": "Pnma", "property": "lattice thermal conductivity", "of": {"temperature_K": 600}, "method": {"name": "the phonons' Boltzmann equation by relaxation times, with three-phonon and isotope scattering, and wave-like tunnelling between branches, on forces from r²SCAN+rVV10", "program": "The DFT code and phono3py 4.13, with our own scripts for the force constants", "known_error": "In our tests near 300 K, some in PBEsol, crystals that were too anharmonic for this method or had imaginary modes came out at 0.3 to 4 times the measured value."}, "notes": ["The crystal is taken as perfectly ordered, and any mixing of its elements on one kind of site, as in a solid solution, would usually lower the conductivity, and greatly if their masses differ widely.", "Hydrogen's zero-point motion is large, and its effect on the force constants is left out. An element's sites are numbered in the order in which the structure lists them.", "Wavevectors q are in the reciprocal axes of the conventional cell.", "The remaining notes are on the crystal's structure and ground state.", "The gap in r²SCAN+rVV10 is typically 20 to 30% too narrow, by our tests."], "caution": "Some of these results are doubtful; see the notes after them.", "structure": {"cell": {"a": 5.897, "b": 7.892, "c": 11.794}, "sites": [["Mg", "4c", 0.0018, 0.25, 0.0002], ["N", "4c", 0.2383, 0.25, 0.6236], ["N", "4c", 0.255, 0.25, 0.1291], ["H", "4c", 0.295, 0.25, 0.7051], ["H", "4c", 0.4172, 0.25, 0.0994], ["H", "8d", 0.1333, 0.1477, 0.6168], ["H", "8d", 0.2438, 0.1479, 0.1818], ["Br", "8d", 0.2227, 0.0017, 0.8857]], "relaxed_in": "r²SCAN+rVV10", "starting_structure": "a calculated one from the Materials Project"}, "values": {"conductivity_W_per_m_K": null}, "ground_state": {"method": "r²SCAN+rVV10", "program": "dft", "energy_above_hull_meV_per_atom": 0, "magnetic_order": "none"}, "notes_on_the_results": {"notes": ["The conductivity isn't settled, since the fitted force constants give imaginary phonons, among them one of 42i cm⁻¹ at q = (1/2, 0, 1/2) (in the Brillouin zone of Pnma), with 91% of its kinetic energy on H (33% on H4 and 25% on H2), so the crystal is probably unstable at 0 K in this method.", "With the imaginary modes simply left out, phono3py gives 1.7 W/(m K) at 600 K, as a mean over directions, with principal values from 1.5 to 2.1. That is by relaxation times and tunnelling, and without four-phonon scattering. It may be far off, and counts as no value. In our test in DFT, five real crystals with modes of up to 110i cm⁻¹ came out at 0.3 to 1.9 times their measured conductivities.", "Its harmonic spectrum, by frozen waves, leaves it unsettled whether any mode is imaginary. The lowest came out at 8i cm⁻¹ at q = (1/2, 0, 0)."]}, "run_times": {"this_property": ["Drawing of randomly displaced supercells: 3 s on 4 vCPUs (AMD EPYC).", "r²SCAN+rVV10 single point, 40 runs: from 8 s (132 atoms, 2 k-points) to 39 s (220 atoms, 6 k-points) on 16 vCPUs (AMD EPYC), summing to 9.6 min.", "r²SCAN DFPT permittivity and Born charges with their ground state (44 atoms, 16 k-points, further k-points of its own for the field's response): 27 s on 16 vCPUs (AMD EPYC).", "phono3py, harmonic phonons, after a fit of force constants to given forces (44 atoms, 105 q-points): 2.5 min on 16 vCPUs (AMD EPYC).", "phono3py, phonon Boltzmann transport by relaxation times with three-phonon scattering, after a fit of force constants to given forces (44 atoms, 105 q-points): 4.9 min on 16 vCPUs (AMD EPYC).", "Together these used 4.7 vCPU-hours."]}}